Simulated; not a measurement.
{"formula": "TiPt", "space_group": "Pmma", "property": "relaxed structure and ground state", "method": {"name": "RPBE", "program": "dft", "in_general": "The crystal is relaxed with density functional theory in a plane-wave PAW code, using RPBE, a GGA functional, with spin. DFT starts from a learned potential's guess (PET-MAD or PET-OMat) where that lies near the starting structure, and from the starting structure too where the guess goes far. A few collinear magnetic orders are tried wherever a moment survives, and the relaxation keeps the starting symmetry unless such an order lowers it. All this is at 0 K, for perfectly ordered crystals, without zero-point energy, spin–orbit coupling, a Hubbard U or long-range dispersion forces."}, "values": {"volume_Å3_per_atom": 16.01, "density_g_per_cm3": 12.6, "formation_energy_eV_per_atom": -0.914, "band_gap_eV": 0.0, "magnetic_order": "none"}, "structure": {"cell": {"a": 4.663, "b": 2.795, "c": 4.914}, "sites": [["Ti", "2e", 0.25, 0, 0.1993], ["Pt", "2f", 0.25, 0.5, 0.6888]], "relaxed_in": "RPBE", "starting_structure": "a calculated one from the Materials Project", "before_relaxation": {"space_group": "Pmma", "cell": {"a": 4.6, "b": 2.768, "c": 4.85}, "sites": [["Ti", "2e", 0.25, 0, 0.1988], ["Pt", "2f", 0.25, 0.5, 0.6878]]}}, "notes_on_the_results": {"notes": ["Relaxed TiPt: space group Pmma, 4 atoms in the primitive cell, 16.01 Å³ per atom, 12.60 g/cm³", "Neighbours: Ti has 8 Pt (4 at 2.77, 2 at 2.78 and 2 at 2.87 Å) and 4 Ti (2 at 2.79 and 2 at 3.05 Å) [anticuboctahedron]. Pt has 8 Ti (4 at 2.77, 2 at 2.78 and 2 at 2.87 Å) and 4 Pt (2 at 2.79 and 2 at 2.98 Å) [anticuboctahedron].", "Formation energy: −0.914 eV per atom, from hcp Ti (space group P6_3/mmc) and fcc Pt (space group Fm-3m).", "Magnetism: no moments. No lower state came from starting with parallel or opposed spins.", "Band gap (RPBE): none, so it is a metal. The density of states at the Fermi level, averaged over about 0.1 eV, is 1.02 per eV per atom."]}, "run_times": {"this_calculation": ["RPBE single point, 16 runs: from 4 s (4 atoms, 144 k-points, spin-polarised) to 14 s (8 atoms, 240 k-points, spin-polarised, light settings) on 4 vCPUs (AMD EPYC), summing to 1.8 min.", "RPBE relaxation (4 atoms, 600 k-points, 6 steps): 7 s on 4 vCPUs (AMD EPYC).", "RPBE relaxation (4 atoms, 3,344 k-points, 5 steps): 12 s on 16 vCPUs (AMD EPYC).", "RPBE single point with band energies (4 atoms, 686 k-points, bands at 525 k-points): 19 s on 4 vCPUs (AMD EPYC).", "Together these used 12 vCPU-minutes."]}}